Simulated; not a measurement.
{"formula": "Tl3TbAs2O6", "space_group": "P-3m1", "property": "refractive index and optical absorption", "method": {"name": "r²SCAN by independent particles, moved to HSE06's gap, without excitons, local fields, phonons or spin–orbit coupling", "program": "our DFT code", "known_error": "We have no test with 4f electrons held in the core, and in our tests on 54 other crystals with direct gaps over 1.2 eV, it missed the refractive index measured below the gap by 3% on average."}, "notes": ["If p, d or f levels of Tl form a band edge, spin–orbit coupling mixes them, which can brighten a weak or forbidden transition, though not one that parity forbids, and can shrink the spread between polarisations. The 4f electrons of Tb are held in the core, so every transition from or to them is missing, and the real crystal can absorb light below these onsets.", "The onsets share the error of HSE06's gap. In our tests on 56 compounds of Tl, Pb or Bi, HSE06 without spin–orbit coupling missed the measured gap by 0.5 eV on average, and was usually too wide.", "The remaining notes are on the crystal's structure and ground state.", "Tb is calculated as trivalent, with its 4f electrons held in the core, so their moment and levels are left out. Its PAW file is pslibrary's, regenerated with an added f projector that was set by agreement with VASP.", "Tb's filled 4f level can really lie above the anions' bands, and narrow the gap greatly.", "The gap in r²SCAN is usually too narrow, unless a real 4f level lies inside it.", "With spin–orbit coupling a gap in r²SCAN is usually too narrow, so it needn't be nearer the real one than the gap without.", "The ground state's values with spin–orbit coupling are our DFT code's without it, plus the changes that VASP finds in r²SCAN, since our DFT code can't add it with our PAW files that hold 4f electrons in the core."], "caution": "Some of these results are doubtful; see the notes after them.", "values": {"refractive_index_at_long_wavelengths": 2.17, "electronic_permittivity": 4.72, "refractive_index_at_589_nm": 2.27, "refractive_index_at_589_nm_by_polarisation": {"across c": 2.25, "along c": 2.29}, "birefringence_at_long_wavelengths": 0.02, "birefringence_at_589_nm": 0.043, "abbe_number": 17, "onset_of_direct_absorption_at_1_per_μm_eV": 3.6, "onset_above_band_gap_eV": 0.1, "onset_of_direct_absorption_at_10_per_μm_eV": 4.01, "direct_absorption_at_589_nm_per_μm": 0, "efficiency_of_an_ideal_solar_cell_0.5_μm_thick_by_direct_absorption_percent": 0.9}, "structure": {"cell": {"a": 5.945, "c": 7.264}, "sites": [["Tl", "1a", 0, 0, 0], ["Tl", "2d", "1/3", "2/3", 0.3233], ["Tb", "1b", 0, 0, 0.5], ["As", "2d", "1/3", "2/3", 0.7907], ["O", "6i", 0.1813, 0.8187, 0.6782]], "relaxed_in": "r²SCAN", "starting_structure": "a calculated one from the Alexandria database"}, "ground_state": {"method": "r²SCAN", "program": "our DFT code", "energy_above_hull_meV_per_atom": 17, "magnetic_order_without_4f_moments": "none"}, "notes_on_the_results": {"notes": ["Every transition is moved up by 0.56 eV, which makes the least direct gap 3.52 eV, as in HSE06. The band gap in HSE06 is 3.50 eV, and without phonons nothing is absorbed between the two.", "The transition across r²SCAN's least direct gap, at M, is forbidden or nearly so: its Kane energy 2|p|²/m is under 0.01 eV. The first transition at that point whose mean Kane energy is 1 eV or more lies 0.78 eV higher.", "Some polarisation reaches 1 per μm at 3.56 eV, and at 3.72 eV all of them do, a spread of 0.16 eV. By axis, it is first reached at 3.72 eV across c and 3.56 eV along c.", "Up to 11 eV, the mean ε₂, smoothed by 0.1 eV, has peaks of 6.3 at 5.0 eV, 5.6 at 6.3 eV and 6.4 at 7.6 eV.", "Spin–orbit coupling, which is left out, narrows the least direct gap by an estimated 0.18 eV, and may move the onsets by as much.", "The remaining notes are on the crystal's structure and ground state.", "The ground state's band edges weren't searched for again with spin–orbit coupling, so its gap with that may be too wide."]}, "run_times": {"this_property": ["Our DFT code, HSE06 single point with band energies (12 atoms, 4×4×4 k-mesh, bands at 2 k-points): 90 s on 16 vCPUs (Intel Xeon).", "Our DFT code, r²SCAN single point with independent-particle optics (12 atoms, 100 k-points, 108 bands, k·p interpolation between the k-points): 71 s on 4 vCPUs (Intel Xeon).", "Our DFT code, r²SCAN single point with independent-particle optics (12 atoms, 100 k-points, 1 k-point for the optics, 27 empty bands): 24 s on 4 vCPUs (Intel Xeon).", "Together these used 30 vCPU-minutes."]}}